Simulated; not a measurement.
{"formula": "Tl2BiP2S7", "space_group": "C2/c", "property": "relaxed structure and ground state", "method": {"name": "LAK", "program": "VASP 6.6.1", "in_general": "The crystal is relaxed with density functional theory in VASP, a plane-wave PAW code, using LAK, a meta-GGA functional, with spin. DFT starts from a learned potential's guess (PET-MAD or PET-OMat) where that lies near the starting structure, and from the starting structure too where the guess goes far. A few collinear magnetic orders are tried wherever a moment survives, and the relaxation keeps the starting symmetry unless such an order lowers it. All this is at 0 K, for perfectly ordered crystals, without zero-point energy, spin–orbit coupling, a Hubbard U or long-range dispersion forces. VASP gives the energies, forces and stresses, and our own optimiser moves the atoms and the cell, with the stress corrected for the finite cutoff.", "caveats": ["Spin–orbit coupling, which is left out, may narrow this gap. In our tests on 266 insulators with bismuth, pooled over methods from PBE and r²SCAN to hybrids and G₀W₀, it took 0.45 eV off the gap in the median, and up to 1.7."]}, "values": {"volume_Å3_per_atom": 27.89, "density_g_per_cm3": 4.49, "formation_energy_eV_per_atom": -0.516, "band_gap_eV": 2.64, "least_direct_gap_eV": 2.67, "magnetic_order": "none"}, "structure": {"cell": {"a": 23.607, "b": 6.873, "c": 19.168, "beta": 120.57}, "sites": [["Tl", "8f", 0.0105, 0.0403, 0.3886], ["Tl", "8f", 0.1819, 0.4979, 0.5284], ["Bi", "8f", 0.1633, 0.4401, 0.7491], ["P", "8f", 0.049, 0.4705, 0.808], ["P", "8f", 0.1622, 0.0088, 0.1347], ["S", "8f", 0.031, 0.4721, 0.8983], ["S", "8f", 0.0961, 0.2235, 0.8038], ["S", "8f", 0.1011, 0.2223, 0.5832], ["S", "8f", 0.0995, 0.2959, 0.3023], ["S", "8f", 0.1081, 0.2555, 0.1012], ["S", "8f", 0.2135, 0.0301, 0.7587], ["S", "8f", 0.2309, 0.0168, 0.0975]], "relaxed_in": "LAK", "starting_structure": "a measured one from the Crystallography Open Database", "before_relaxation": {"space_group": "C2/c", "cell": {"a": 22.964, "b": 6.694, "c": 18.472, "beta": 121.2}, "sites": [["Tl", "8f", 0.011, 0.0234, 0.3864], ["Tl", "8f", 0.1819, 0.4988, 0.5269], ["Bi", "8f", 0.1605, 0.4558, 0.7454], ["P", "8f", 0.0488, 0.4824, 0.8112], ["P", "8f", 0.1624, 0.0021, 0.1348], ["S", "8f", 0.0242, 0.4837, 0.8996], ["S", "8f", 0.0985, 0.2295, 0.8104], ["S", "8f", 0.0986, 0.2356, 0.5827], ["S", "8f", 0.1015, 0.2754, 0.3088], ["S", "8f", 0.1048, 0.252, 0.0982], ["S", "8f", 0.2168, 0.0349, 0.7642], ["S", "8f", 0.2305, 0.0085, 0.0931]]}}, "measured": ["Measured at 175 K: a = 22.964 Å, b = 6.694 Å, c = 18.472 Å and β = 121.20° (McGuire et al., Chemistry of Materials, 2005; COD 4000519). The relaxed volume is 10.2% larger. In the measured cell, the relaxed fractional coordinates put every atom within 0.19 Å of its measured place."], "notes_on_the_results": {"notes": ["Relaxed Tl₂BiP₂S₇: space group C2/c, 48 atoms in the primitive cell, 27.89 Å³ per atom, 4.49 g/cm³", "Neighbours: Tl1 has 9 S at 3.26 to 3.71 Å [1 more S at 4.06 Å]. Tl2 has 6 S at 3.15 to 3.75 Å [2 more S at 3.89 to 3.99 Å]. Bi has 7 S at 2.74 to 3.22 Å. P1 has 3 S (1 at 1.98, 1 at 2.03 and 1 at 2.05 Å) and 1 P at 2.25 Å. P2 has 4 S at 2.02 to 2.08 Å. S1 has 1 P at 1.98 Å and 3 Tl (1 at 3.15, 1 at 3.38 and 1 at 3.55 Å). S2, S4 and S7 have 1 P at 2.03 to 2.08 Å, 1 Bi at 2.74 to 2.86 Å (P–S–Bi 87 to 95°) and 2 Tl at 3.56 to 3.75 Å. S3 has 1 P at 2.03 Å, 1 Bi at 3.12 Å and 3 Tl (1 at 3.22 and 2 at 3.46 Å). S5 has 1 P at 2.02 Å, 2 Tl at 3.21 and 3.26 Å and 1 Bi at 3.22 Å. S6 has 1 P at 2.07 Å, 2 Bi at 3.03 and 3.05 Å and 1 Tl at 3.54 Å. The shortest Bi–P distance is 3.42 Å and Tl–P 3.78 Å.", "DFT ends in this structure both from the starting structure and from a learned potential's guess.", "Formation energy: −0.516 eV per atom, from hcp Tl (space group P6_3/mmc), rhombohedral Bi (space group R-3m), black P (space group Cmce; measured enthalpies usually start from red P or else from white P, which lies higher) and orthorhombic S₈ (space group Fddd).", "Magnetism: no moments survive from a start with parallel spins.", "Band gap (LAK): 2.64 eV, indirect, from the zone-boundary point k = (0.5, 0.5, 0) to a point near k = (0.17, 0, −0.2). The least direct gap is 2.67 eV, at a point near k = (0.17, 0, −0.37). Spin–orbit coupling, which is left out, may narrow this gap. In our tests on 266 insulators with bismuth, pooled over methods from PBE and r²SCAN to hybrids and G₀W₀, it took 0.45 eV off the gap in the median, and up to 1.7. Here k is in the reciprocal axes of the conventional cell."]}, "run_times": {"this_calculation": ["The learned potential PET-MAD, first guess at the structure, which DFT may not use (48 atoms): 35 s on 4 vCPUs (AMD EPYC).", "VASP, LAK single point, 2 runs (48 atoms, 5 k-points, spin-polarised, light settings): 7.8 to 15 min each on 16 vCPUs (AMD EPYC).", "The learned potential PET-OMat, finite-difference Hessian to precondition DFT's relaxation, 3 runs (48 atoms): 17 to 19 s each on 4 vCPUs (Intel Xeon), summing to 53 s.", "VASP, LAK relaxation, 2 runs (48 atoms): 22 min (3 k-points, 6 steps) and 32 min (5 k-points, 8 steps) on 16 vCPUs (AMD EPYC).", "VASP, LAK relaxation (48 atoms, 24 k-points, 3 steps): 40 min on 32 vCPUs (Intel Xeon).", "VASP, LAK single point with band energies (48 atoms, 10 k-points, bands at 65 k-points): 93 min on 16 vCPUs (AMD EPYC).", "Together these used 67 vCPU-hours."]}}